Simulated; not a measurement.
{"formula": "Mg2(PO4)Cl", "space_group": "Pna2_1", "property": "Seebeck coefficient against doping and temperature", "of": {"carriers": "electrons"}, "method": {"name": "Boltzmann equation at a constant relaxation time, on r²SCAN's bands with spin–orbit coupling", "program": "The DFT code and BoltzTraP2 26.3.1", "known_error": "In our only tests with gaps over 1 eV in r²SCAN, on three oxides and TiCoSb, whose gaps reach 2.2 eV, it fell short of all 14 measured coefficients, typically by a third. Our checks add no k-points between the lines that a note describes, so a value can occasionally be off by several times what they show, above all where many bands cross near an edge, as in a supercell."}, "notes": ["Each mass is that of one parabolic band with as many electrons and the same conductivity or Seebeck coefficient.", "The values without an axis are for grains of all orientations side by side.", "While one sign of carrier conducts, the coefficient depends on how the relaxation time changes with energy, and not on its length. The second set of values has scattering in proportion to the density of states, which in doped crystals missed measurements by more, nearly always falling short, and sometimes had the wrong sign.", "The highest power factor is sought among the dopings of 10¹⁷ to 10²¹ per cm³ that give the coefficient the carriers' own sign, and leave the Fermi level within 0.5 eV of the gap.", "Doping only moves the Fermi level in the static crystal's bands, which is crude at 10²¹ per cm³. Phonon drag and polarons are left out, and whether the crystal can be so doped or so heated isn't calculated.", "The remaining notes are on the crystal's structure and ground state.", "The gap in r²SCAN is typically 20 to 30% too narrow, by our tests."], "structure": {"cell": {"a": 10.961, "b": 7.913, "c": 4.812}, "sites": [["Mg", "4a", 0.1213, 0.0978, 0], ["Mg", "4a", 0.1276, 0.6644, 0.007], ["P", "4a", 0.167, 0.88, 0.4516], ["O", "4a", 0.0425, 0.8781, 0.2945], ["O", "4a", 0.1521, 0.8808, 0.7679], ["O", "4a", 0.2305, 0.0405, 0.3457], ["O", "4a", 0.2335, 0.7215, 0.3465], ["Cl", "4a", 0.0623, 0.3775, 0.2544]], "relaxed_in": "r²SCAN", "starting_structure": "a calculated one from the Materials Project"}, "values": {"net_doping_per_cm3": [1e+18, 1e+19, 1e+20, 1e+21], "seebeck_coefficient_microvolt_per_K": {"300 K": [-385, -196, -60, null], "600 K": [-475, -280, -111, null], "900 K": [-528, -332, -151, null]}, "seebeck_coefficient_with_scattering_by_density_of_states_microvolt_per_K": {"300 K": [-341, -156, -38, null], "600 K": [-428, -235, -77, null], "900 K": [-480, -284, -110, null]}, "seebeck_coefficient_by_axis_microvolt_per_K": {"a": {"300 K": [null, null, -60, null], "600 K": [-475, -280, -111, null], "900 K": [-528, -332, -150, null]}, "b": {"300 K": [-385, -196, -60, null], "600 K": [-475, -280, -111, null], "900 K": [-529, -332, -151, null]}, "c": {"300 K": [-385, -196, -60, null], "600 K": [-475, -280, -111, null], "900 K": [-529, -332, -151, null]}}, "conductivity_over_relaxation_time_1e18_per_ohm_m_s": {"300 K": [0.064, 0.64, 6.2, null], "600 K": [0.063, 0.63, 6.1, null], "900 K": [0.062, 0.61, 6.0, null]}, "conductivity_over_relaxation_time_by_axis_1e18_per_ohm_m_s": {"a": {"300 K": [null, null, 6.0, null], "600 K": [0.061, 0.61, 5.9, null], "900 K": [0.06, 0.6, 5.8, null]}, "b": {"300 K": [0.066, 0.65, 6.3, null], "600 K": [0.064, 0.64, 6.2, null], "900 K": [0.063, 0.63, 6.1, null]}, "c": {"300 K": [0.065, 0.64, 6.2, null], "600 K": [0.063, 0.63, 6.1, null], "900 K": [0.062, 0.62, 6.0, null]}}, "fermi_level_above_the_conduction_band_bottom_eV": {"300 K": [-0.05, 0.02, 0.17, null], "600 K": [-0.15, -0.03, 0.16, null], "900 K": [-0.28, -0.1, 0.14, null]}, "conductivity_mass_in_electron_masses": {"300 K": [0.44, 0.44, 0.46, null], "600 K": [0.45, 0.45, 0.46, null], "900 K": [0.46, 0.46, 0.47, null]}, "seebeck_mass_in_electron_masses": {"300 K": [0.43, 0.43, 0.44, null], "600 K": [0.43, 0.43, 0.44, null], "900 K": [0.44, 0.44, 0.44, null]}, "highest_power_factor_over_relaxation_time_1e10_W_per_m_K2_s": {"300 K": 2.7, "600 K": 7.6, "900 K": 14}, "doping_at_that_power_factor_per_cm3": {"300 K": 2e+19, "600 K": 7e+19, "900 K": 1e+20}, "seebeck_coefficient_at_that_power_factor_microvolt_per_K": {"300 K": -133, "600 K": -135, "900 K": -133}, "gap_of_these_bands_eV": 6.03}, "ground_state": {"method": "r²SCAN", "program": "dft", "energy_above_hull_meV_per_atom": 3, "magnetic_order": "none"}, "notes_on_the_results": {"notes": ["The bands have a gap of 6.03 eV, against a gap of 6.03 eV without spin–orbit coupling.", "Within 0.3 eV of their bottom, the conduction bands have minima at Γ (one valley).", "The sums count the calculated bands' states within 1.2 eV of the band edges, with BoltzTraP2's limit on the Fermi function's argument (fd._FD_XMAX) set to 60. For the second set, our script finds the mean squared velocity at each energy in bins of 0.005 meV, on up to eight randomly shifted k-meshes.", "BoltzTraP2 interpolated the bands from 212 k-points that symmetry leaves distinct, and misses further points near the edges by about 1 meV. The crystal's lattice planes lie up to 11.0 Å apart, so each k-point near a band edge was put on a line of 12 across the zone, at right angles to those planes. As a check, the sums were repeated with lines of half as many, and with a Fourier series that is smoother from one line to the next, each time with other random shifts. That changes the given tables of Seebeck coefficients and conductivities by 5% or less, with a coefficient's size taken as at least 86 μV/K and at most 500. Any that it changes by over 5%, or doesn't give, is null, as is an axis's coefficient wherever its conductivity is. So is any mass or power factor that rests on one, or itself changes by over 10%, or whose best doping isn't settled.", "A Seebeck coefficient is also null where the Fermi level would lie over 0.5 eV beyond the gap, which wasn't calculated."]}, "run_times": {"this_property": ["r²SCAN+SOC single point with band energies, 3 runs (32 atoms, 45 k-points): from 61 s (bands at 26 k-points) to 92 s (bands at 67 k-points) on 16 vCPUs (Intel Xeon), summing to 3.8 min.", "r²SCAN+SOC single point with band energies (32 atoms, 45 k-points, bands at 138 k-points): 7.0 min on 16 vCPUs (Intel Xeon).", "BoltzTraP2, band interpolation and Boltzmann transport, 3 runs (32 atoms, 44 bands): from 32 s (151 irreducible k-points) to 36 s (212 irreducible k-points) on 4 vCPUs (AMD EPYC), summing to 1.7 min.", "BoltzTraP2, band interpolation and search for valleys (32 atoms, 44 bands, 80 irreducible k-points): 2 s on 4 vCPUs (AMD EPYC).", "Together these used 3.0 vCPU-hours."]}}